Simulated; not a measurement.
{"formula": "Rh4Si5", "space_group": "P2_1/m", "property": "relaxed structure and formation energy", "method": {"name": "r²SCAN", "program": "dft", "known_error": "On alloys and other crystals with few anions or none in our tests, it missed measured formation enthalpies by 0.05 eV per atom and volumes by 1.5% on average. Its competing phases and elements may have used one too. Put on one zero, their energies agreed within 0.13 meV per atom in nine of ten, but about one magnetic run in fifty ended in another state."}, "notes": ["A learned potential took the relaxation's first steps, and DFT finished it. No distortion of lower symmetry was looked for, except any that an order of spins or orbitals brings, so the crystal may be unstable against one.", "The hull is built from a list of measured and predicted phases of these elements, in the same method. Most of those were relaxed by a learned potential and then loosely by DFT, which in a few left the potential's cell as it was.", "In our tests the cohesive energies of 22 transition metals missed by 0.4 eV per atom on average, and a compound carries its elements' errors in proportion.", "The states at the Fermi level are averaged over about 0.1 eV.", "A label such as Rh1 counts that element's sites, in the structure's order.", "The formation energy is relative to fcc Rh and diamond Si.", "Our list of phases has no other structure of this formula, so none was compared."], "values": {"formation_energy_eV_per_atom": -0.764, "energy_above_hull_meV_per_atom": 0, "cohesive_energy_eV_per_atom": 5.77, "band_gap_eV": 0.0, "states_at_fermi_level_per_eV_per_atom": 0.13, "unenhanced_sommerfeld_coefficient_mJ_per_K2_per_mol_of_atoms": 0.31, "density_g_per_cm3": 7.2, "volume_Å3_per_atom": 14.14, "magnetic_order": "none", "dimensions_of_bonding": 3, "is_polar": false, "nearest_neighbours_Å": {"Rh–Si": 2.3}, "neighbours": {"Rh1 and Rh4": "6 Si at 2.32 to 2.50 Å and 4 Rh at 2.83 to 2.96 Å", "Rh2 and Rh3": "7 Si at 2.30 to 2.68 Å and 3 Rh at 2.85 to 3.12 Å", "Si1": "6 Rh at 2.41 to 2.60 Å and 1 Si at 2.73 Å", "Si2": "4 Rh (2 at 2.30, 1 at 2.32 and 1 at 2.40 Å) and 4 Si (2 at 2.57 and 2 at 2.62 Å)", "Si3": "4 Rh (1 at 2.46, 1 at 2.47 and 2 at 2.50 Å) and 5 Si (2 at 2.57, 2 at 2.58 and 1 at 2.73 Å)", "Si4 and Si5": "6 Rh at 2.38 to 2.68 Å and 2 Si at 2.62 to 2.73 Å"}, "lowest_mixture_of_other_formulas": [{"formula": "Rh3Si4", "space_group": "Pnma", "share_of_atoms": 0.778, "formation_energy_eV_per_atom": -0.739, "structure_is_from": "the Materials Project"}, {"formula": "RhSi", "space_group": "Pnma", "share_of_atoms": 0.222, "formation_energy_eV_per_atom": -0.846, "structure_is_from": "the Materials Project"}], "energy_above_that_mixture_meV_per_atom": -1}, "measured": ["Measured: density 7.32 g/cm³ (Rh4Si5 type)."], "structure": {"cell": {"a": 5.941, "b": 3.528, "c": 12.334, "beta": 100.03}, "sites": [["Rh", "2e", 0.1065, 0.25, 0.2735], ["Rh", "2e", 0.209, 0.25, 0.0503], ["Rh", "2e", 0.2878, 0.25, 0.7302], ["Rh", "2e", 0.3001, 0.25, 0.5002], ["Si", "2e", 0.0236, 0.25, 0.8601], ["Si", "2e", 0.4653, 0.25, 0.2237], ["Si", "2e", 0.4877, 0.25, 0.9227], ["Si", "2e", 0.6382, 0.25, 0.6356], ["Si", "2e", 0.8943, 0.25, 0.4235]], "relaxed_in": "r²SCAN", "before_relaxation": {"source": "a calculated one from the Materials Project", "space_group": "P2_1/m", "cell": {"a": 5.942, "b": 3.53, "c": 12.343, "beta": 100.12}, "sites": [["Rh", "2e", 0.1079, 0.25, 0.2735], ["Rh", "2e", 0.2091, 0.25, 0.0503], ["Rh", "2e", 0.2861, 0.25, 0.7302], ["Rh", "2e", 0.3001, 0.25, 0.5003], ["Si", "2e", 0.0224, 0.25, 0.86], ["Si", "2e", 0.4667, 0.25, 0.2236], ["Si", "2e", 0.487, 0.25, 0.9227], ["Si", "2e", 0.6377, 0.25, 0.6362], ["Si", "2e", 0.8944, 0.25, 0.4229]]}}, "notes_on_the_results": {"notes": ["The relaxed crystal is itself among the listed phases, one from the Materials Project, and the Materials Project or the COD lists a sample in its space group.", "No lower state came from starting with parallel spins."]}, "run_times": {"relaxation_and_ground_state": ["r²SCAN single point, 2 runs (18 atoms): 11 s (40 k-points, spin-polarised) and 19 s (120 k-points, light settings) on 4 vCPUs (AMD EPYC).", "r²SCAN single point, 3 runs (18 atoms): from 9 s (120 k-points, spin-polarised, light settings) to 16 s (336 k-points) on 16 vCPUs (AMD EPYC), summing to 35 s.", "r²SCAN relaxation, 2 runs (18 atoms): 12 s (144 k-points, 5 steps) and 20 s (336 k-points, 4 steps) on 16 vCPUs (AMD EPYC).", "r²SCAN single point with band energies (18 atoms, 168 k-points, bands at 263 k-points): 11 s on 16 vCPUs (AMD EPYC).", "Together these used 23 vCPU-minutes."]}}